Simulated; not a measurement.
{"formula": "Tl3Cu3Ta2S8", "space_group": "C2", "property": "point defect", "of": {"defect": "interstitial S"}, "method": {"name": "HSE06 supercell at one k-point, with the atoms held where r²SCAN+rVV10 left them after a search in PBEsol, and corrected for its size", "program": "VASP 6.6.1, with our DFT code for the band gap and the permittivities, and pydefect 0.10.1 for the correction"}, "notes": ["Charges from +2 to −2 were calculated, in a supercell of 64 atoms whose images lie 11.7 Å apart. There, at one mean-value k-point, away from Γ, VASP relaxed 17 defect structures with PBEsol, and then, with r²SCAN+rVV10, the best at each charge that the defect held. A relaxation stops, often at its first step in the second functional, once it is predicted to gain under 4 meV more in the first or 8 meV in the second, and that gain is counted. One that runs out of steps may have up to 50 meV left. The size correction (after Kumagai and Oba) uses a static permittivity of 13.4 to 18.8 by axis.", "Each charge's spin was chosen at a k-point that splits degenerate levels, and in PBEsol unless another came close there, so a higher one may be the true one. Only its likeliest places were calculated, so a lower one may have been missed. Only the nearest neighbours are listed, so longer bonds may be left out.", "In such a compound of Tl, HSE06's gap may be too wide as well as too narrow, and the levels' depths err with it.", "The remaining notes are on the crystal's structure and ground state.", "r²SCAN+rVV10 puts Cu's and Ag's filled d levels too high, so such a compound's gap is typically 0.6 to 1.1 eV too narrow, and can close.", "With spin–orbit coupling a gap in r²SCAN+rVV10 is usually too narrow, so it needn't be nearer the real one than the gap without."], "caution": "Some of these results are doubtful; see the notes after them.", "structure": {"cell": {"a": 19.234, "b": 5.514, "c": 7.237, "beta": 96.31}, "sites": [["Tl", "2a", 0, 0, 0], ["Tl", "4c", 0.1785, 0.5091, 0.2071], ["Cu", "2b", 0, 0.747, 0.5], ["Cu", "4c", 0.1263, 0.2452, 0.6808], ["Ta", "4c", 0.1317, 0.7449, 0.6911], ["S", "4c", 0.0383, 0.5094, 0.7564], ["S", "4c", 0.0945, 0.9798, 0.436], ["S", "4c", 0.1663, 1.0016, 0.9319], ["S", "4c", 0.2191, 0.4918, 0.6293]], "relaxed_in": "r²SCAN+rVV10", "starting_structure": "a calculated one from the Materials Project"}, "values": {"host_band_gap_eV": 2.62, "stable_charges": null, "transition_levels": [{"charges": "+1/0", "above_valence_band_eV": null, "below_conduction_band_eV": null}, {"charges": "0/-2", "above_valence_band_eV": 2.3, "below_conduction_band_eV": 0.32}]}, "ground_state": {"method": "r²SCAN+rVV10", "program": "our DFT code", "energy_above_hull_meV_per_atom": 0, "magnetic_order": "none"}, "notes_on_the_results": {"notes": ["VASP then ran HSE06 on five of the defect's structures and on the perfect cell, with the atoms held. Those are the states that were stable in r²SCAN or might become so, and the hybrid hasn't tested any other charge. The valence-band top is the perfect cell's highest level, moved by r²SCAN's step from its k-point to the true top, and the gap of 2.6 eV is HSE06's by our DFT code. These values leave out spin–orbit coupling, which narrows the ground state's gap by 0.22 eV.", "A carrier is widely spread in the hybrid. In so small a cell its exchange with itself and the size correction then make its level too deep, so that isn't settled.", "As the Fermi level rises through the gap, the defect's charge seems to go from +1 to 0, then −2. (+1/0) isn't settled, and came out 0.08 eV above the valence-band top and 2.54 eV below the conduction-band bottom. (0/−2) lies 2.30 eV above the valence-band top and 0.32 eV below the conduction-band bottom. It takes more than one electron at once, but there the charge −1 lies 0.10 eV higher, so near that a negative U isn't shown.", "Counting from the valence-band top, the study from r²SCAN+rVV10's energies, in the same gap, has (+2/0) at 0.02 eV; (0/−2) at 2.19 eV.", "At a charge of −2, it has 1 Cu at 2.38 Å, 1 Ta at 2.48 Å and 2 Tl at 2.70 to 2.95 Å, and one Tl atom has moved 1.9 Å away from it. At a charge of 0, it has 1 S at 2.11 Å and 1 Ta at 2.43 Å. At a charge of +1, with one unpaired electron, it has 1 S at 2.09 Å and 1 Ta at 2.43 Å, and 2 Tl atoms have moved 0.7 Å away from it.", "At a charge of +1 a carrier has a wide orbital, which in so small a cell gains up to 0.09 eV too much by exchange with itself, so it may be bound that much less.", "Not every starting structure settled in the search for a distortion that traps a hole at a charge of −2, so a lower state at a charge of −1 may have been missed."], "on_the_method": {"known_error": "This sort of defect wasn't checked systematically, but donors' levels deeper than 0.1 eV were 0.3 eV from measured ones on average, and anion vacancies' 0.5 eV."}}, "run_times": {"this_property": ["Our DFT code, r²SCAN single point (16 atoms, 30 k-points): 19 s on 4 vCPUs (AMD EPYC).", "Our DFT code, r²SCAN single point (16 atoms, 135 k-points): 12 s on 16 vCPUs (AMD EPYC).", "Our DFT code, r²SCAN single point with band energies, 2 runs (16 atoms, 30 k-points): 11 s (bands at 27 k-points) and 27 s (bands at 79 k-points) on 16 vCPUs (AMD EPYC).", "Our DFT code, HSE06 single point with band energies (16 atoms, 30 k-points, bands at 2 k-points): 3.1 min on 16 vCPUs (Intel Xeon).", "Our DFT code, r²SCAN single point with band energies (16 atoms, 48 k-points, bands at 4 k-points): 36 s on 4 vCPUs (Intel Xeon).", "Our DFT code, r²SCAN DFPT Γ-point phonons, permittivity and Born charges with their ground state (16 atoms, 48 k-points, further k-points of its own for the field's response): 2.4 min on 16 vCPUs (Intel Xeon).", "Our DFT code, r²SCAN DFPT Γ-point phonons with their ground state (16 atoms, 162 k-points): 4.1 min on 16 vCPUs (Intel Xeon).", "pydefect, finite-size charge corrections, 30 runs: 2 to 7 s each on 4 vCPUs (AMD EPYC), summing to 98 s.", "Its runs, timed or not, include those on the perfect crystal, and the semilocal search for the defect's structures."]}}